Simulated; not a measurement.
{"material": "amorphous Mg₇₀Cu₂₈.₅Au₁.₅", "nominal_atomic_percent": {"Au": 1.5, "Cu": 28.5, "Mg": 70.0}, "how_its_cells_were_made": "The learned potential PET-MAD-S 1.6 cooled 6 melts of about 100 atoms (starting temperature 1200 to 1400 K) at 13 to 15 K/ps, with its pressure corrected to DFT's, to 45% of their starting temperature, and then to 300 K in a few ps. VASP, in r²SCAN at one k-point, without spin, then relaxed each glass's atoms and volume at 0 K. So fast a quench leaves more disorder than a real glass has, and the composition may really crystallise or unmix.", "cell": "Number 4 of 6. One cell's values scatter about the glass's.", "atoms_in_the_cell": {"Au": 2, "Cu": 28, "Mg": 69}, "structure": {"method": "A learned potential's quench, relaxed in r²SCAN by VASP.", "cubic_cell_side_angstrom": 12.248, "positions_angstrom": {"Au": [[9.3, 11.2, 12.2], [6.5, 0.83, 6.87]], "Cu": [[2.13, 7.98, 7.66], [0.81, 6.11, 8.48], [10.16, 7.23, 9.81], [3.73, 3.1, 10.09], [5.62, 10.03, 5.03], [5.86, 4.11, 9.42], [11.61, 0.13, 6.36], [10.52, 8.43, 3.09], [6.46, 9.47, 9.82], [10.04, 1.15, 4.84], [7.79, 1.18, 11.68], [4.17, 5.41, 10.98], [3.8, 10.83, 0.37], [6.2, 8.74, 1.16], [1.81, 11.16, 1.86], [2.57, 7.25, 10.06], [8.47, 5.31, 8.84], [1.69, 4.86, 10.42], [11.32, 1.97, 8.26], [0.22, 7.06, 10.69], [11.94, 4.8, 5.21], [4.59, 11.02, 10.09], [6.1, 5.92, 7.91], [12.07, 8.37, 8.44], [6.17, 7.88, 6.27], [12.2, 2.42, 5.5], [10.1, 5.29, 1.73], [7.2, 3.47, 7.48]], "Mg": [[5.45, 11.01, 2.56], [4.89, 0.97, 4.76], [11.46, 10.65, 1.4], [8.45, 8.65, 5.13], [6.09, 1.23, 9.5], [7.66, 4.42, 2.49], [9.47, 2.97, 0.47], [4.84, 3.62, 2.99], [8.38, 10.02, 2.25], [3.02, 11.04, 4.26], [10.59, 0.88, 10.84], [5.34, 6.17, 1.06], [4.49, 1.03, 11.89], [9.81, 6.05, 4.21], [12.1, 4.59, 0.2], [6.28, 3.55, 11.9], [4.42, 8.55, 11.42], [2.94, 3.57, 0.35], [3.57, 8.39, 5.45], [9.93, 3.49, 6.59], [7.75, 5.66, 6.06], [0.11, 6.36, 2.88], [9.51, 0.58, 2.24], [0.41, 0.43, 3.8], [8.62, 2.81, 9.66], [0.91, 9.18, 3.31], [8.27, 7.18, 1.83], [1.09, 3.61, 2.9], [3.08, 6.06, 3.27], [1.08, 3.58, 7.69], [4.66, 8.23, 8.39], [1.72, 6.1, 5.95], [0.16, 11.92, 8.8], [3.6, 8.78, 2.12], [10.98, 7.58, 0.52], [6.44, 6.57, 10.45], [2.23, 6.42, 0.35], [11.69, 8.01, 5.52], [8.03, 7.88, 8.29], [6.49, 11.07, 12.03], [10.25, 10.02, 7.51], [1.45, 9.11, 0.06], [7.52, 2.61, 4.94], [1.91, 0.87, 6.44], [9.01, 5.56, 11.54], [1.09, 10.19, 6.52], [8.35, 11.38, 9.72], [0.91, 2.37, 10.42], [7.02, 10.4, 7.28], [5.95, 7.66, 3.66], [3.07, 0.74, 9.19], [11.19, 9.74, 10.58], [3.1, 1.12, 2.3], [4.57, 2.76, 7.38], [6.65, 1.47, 1.93], [2.23, 9.84, 9.45], [9.14, 0.69, 7.29], [7.69, 11.85, 4.65], [2.66, 3.37, 5.17], [10.55, 10.72, 4.52], [3.48, 5.39, 8.4], [10.46, 3.24, 3.41], [11.14, 4.48, 9.61], [8.36, 8.71, 11.43], [4.86, 5.47, 5.64], [4.2, 11.14, 7.17], [1.57, 11.91, 11.58], [10.56, 6.29, 7.38], [0.1, 1.51, 1.07]]}}, "density": {"method": "The volume that VASP's r²SCAN gave after the learned potential's quench.", "known_error": "Against 31 measured amorphous metals it was 3% high on average, and its root-mean-square error in a change was 9%.", "g_per_cm3": 3.48}, "resistivity": {"method": "Calculated by the Kubo–Greenwood formula, in r²SCAN without spin, by our plane-wave PAW DFT code, at 500 eV on a shifted 3×3×3 mesh. The formula's delta function is broadened to a half-width of 0.1 eV at 1/e of its height. The conductivity is averaged over the axes. The structure is VASP's relaxed one, with no thermal motion, so the temperature enters only by the Fermi function. Spin–orbit coupling, localisation beyond the cell, and a real sample's impurities, voids and surfaces are left out.", "known_error": "It narrowly missed our bar on 93 measured amorphous metals with under 40% of Mn, Fe and Co. It was about 10% low on average, and the root-mean-square error of the logarithm was 26% (32% among films), against 53% for one constant. By a split made afterwards, the 71 that are based on transition metals give 21% against 28%, with 83% of clearly different pairs in the right order, where our bar is 85%. All ten that measure over 300 µΩ cm came out at 0.4 to 0.7 of that. Only one of the 93 held nitrogen, and none was a boride or phosphide of an early transition metal.", "cautions": ["Some of these results are doubtful; see the notes after them."], "at_300_k_microohm_cm": 69.7, "at_other_broadenings_microohm_cm": {"0.05 eV": 86.2, "0.2 eV": 64.9, "0.4 eV": 71.4}, "notes_on_the_results": {"cautions": ["In this cell, the program found no broadening at which the conductivity is level at 300 K.", "Halving or doubling the broadening changes it by over a fifth, so it isn't converged.", "Among the 16 checked alloys that were calculated at under 100 µΩ cm, one constant did nearly as well as this method (27% against 24%), and so good a conductor can need a larger cell."]}}, "density_of_states": {"method": "Our sums over the same levels, in r²SCAN without spin, by our plane-wave PAW DFT code, each broadened by exp(−x²/s²) with s = 0.15 eV, and counting both spins.", "known_error": "It wasn't checked against measurements. A measured Sommerfeld coefficient is larger than the bare one, by the electrons' coupling to vibrations and spins.", "at_the_fermi_level_per_ev_and_atom": 0.28}, "run_times": ["r²SCAN ground state and Kubo–Greenwood sums in our DFT code (99 atoms): 202 s on 16 vCPUs (AMD EPYC)."]}